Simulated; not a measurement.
{"formula": "MnPt3", "space_group": "I4/mmm", "property": "electric field gradients and quadrupole couplings", "method": {"name": "r²SCAN", "program": "dft", "known_error": "These runs use the DFT code's usual PAW data, as the ground state did."}, "notes": ["The gradients are for atoms at rest. Vzz is the tensor's principal value of largest size. A coupling is the size of eQVzz/h, for the isotope's tabulated quadrupole moment Q (Stone, IAEA, INDC(NDS)-0833, 2021). A site's number counts its element's sites in the structure's order.", "Spin–orbit coupling is left out, which can move the gradients at and beside Pt. In our tests it moved some heavy elements' by next to nothing, and Bi's in Bi₂Se₃ by over half.", "The gradients are those of the magnetic state, whose order, uneven filling of the orbitals or slight distortion can give a site a gradient or an asymmetry that the structure's symmetry forbids. Where it makes a site's atoms differ, the largest is given. An NQR line leaves out the hyperfine field of that order, which would split it.", "The remaining notes are on the crystal's structure and ground state.", "r²SCAN can give a metal moments that are too large, or that the real one lacks, and can choose the wrong order."], "caution": "Some of these results are doubtful; see the notes after them.", "values": {"sites": {"Mn": {"Vzz_1e21_V_per_m2": -0.11, "asymmetry": 0.0, "isotope": "55Mn", "quadrupole_coupling_size_MHz": 0.878, "highest_NQR_line_MHz": 0.263}, "Pt1": {"Vzz_1e21_V_per_m2": -4.56, "asymmetry": 0.0, "Vzz_axis": "along c"}, "Pt2": {"Vzz_1e21_V_per_m2": 2.03, "asymmetry": 0.0, "Vzz_axis": "along c"}}}, "structure": {"cell": {"a": 3.908, "c": 7.868}, "sites": [["Mn", "2a", 0, 0, 0], ["Pt", "2b", 0, 0, 0.5], ["Pt", "4d", 0, 0.5, 0.25]], "relaxed_in": "r²SCAN", "starting_structure": "a calculated one from the Alexandria database"}, "ground_state": {"method": "r²SCAN", "program": "dft", "energy_above_hull_meV_per_atom": 78, "magnetic_order": "antiferromagnetic"}, "notes_on_the_results": {"notes": ["By Löwdin's projections in the DFT code, Pt1's d orbitals hold 9.04 electrons, and dxy + dx²−y² − (dxz + dyz)/2 − dz² is +0.08, with z along the axis of Vzz; Pt2's d orbitals hold 9.03 electrons, and dxy + dx²−y² − (dxz + dyz)/2 − dz² is −0.06, with z along the axis of Vzz. These counts move charge from anions to cations, so they compare only between sites with like neighbours, and to about 0.03 electron. A positive imbalance makes Vzz more positive, but uneven p orbitals, which aren't counted, often outweigh it.", "The gradient at Pt1 and Pt2 is what is left of large parts that cancel.", "At Mn, a coarser mesh of k-points may change the gradient by up to a quarter, or by 0.04 × 10²¹ V/m² where it is small.", "We haven't compared a gradient at Pt1 and Pt2 with measurement, so the known error doesn't cover it.", "The remaining notes are on the crystal's structure and ground state.", "The crystal lies 78 meV per atom above another structure of this formula, a measured one (COD 1523341) in space group Pm-3m."]}, "run_times": {"this_property": ["r²SCAN single point with electric field gradients (8 atoms, 3,150 k-points, spin-polarised): 35 s on 16 vCPUs (Intel Xeon).", "r²SCAN single point with electric field gradients on a coarser k-mesh as a check (8 atoms, 1,536 k-points, spin-polarised): 85 s on 4 vCPUs (Intel Xeon).", "r²SCAN single point (8 atoms, 810 k-points, spin-polarised): 46 s on 4 vCPUs (AMD EPYC).", "Together these used 18 vCPU-minutes."]}}